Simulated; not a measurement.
{"formula": "ZrNb7", "space_group": "R-3m", "property": "orbital make-up of the electronic states", "method": {"name": "r²SCAN, with Löwdin's projections of the states", "program": "our DFT code", "known_error": "In our tests on 61 crystals, our DFT code and VASP agreed within 0.05 eV on a centre and 1 point on a share nine times in ten, but another choice of orbitals often changes a share by 10 to 60% of itself, and typically moves a centre by 0.1 eV, or by 0.3 for an early metal's d and 0.7 for a metal's p."}, "notes": ["Our DFT code projects the states on free atoms' orbitals, made orthogonal by Löwdin's method, and our own script averages over energy, so counts and shares are approximate.", "A shell's centre is the mean energy of the middle 80% of its filled states, over all its element's atoms, and its marks are the means around their 10% and 90% points. Its count includes its share of the bonds, so a formally empty shell has one too.", "Energies are from the Fermi level, and states are counted down to −17 eV. A shell may have gaps between its marks, so its centre is a mean and needn't be a level. Weight in a distant band can pull a mark far out, and the centre too.", "Densities of states are of both spins, and are converged to about 5%, except beside narrow peaks and in dips. Those at the Fermi level are averaged over about 0.1 eV, so beside a steep edge they take in its tail.", "The rest of the states lies in shells that aren't named, such as most elements' outer s, or in no orbital, as between the atoms. Most metals' empty p shells aren't projected on, so their neighbours' counts and shares take in part of that weight."], "structure": {"cell": {"a": 9.436, "c": 11.557}, "sites": [["Zr", "6c", 0, 0, 0.1285], ["Nb", "6c", 0, 0, 0.3788], ["Nb", "18h", 0.1642, 0.8358, 0.4571], ["Nb", "18h", 0.1637, 0.8363, 0.7072]], "relaxed_in": "r²SCAN", "starting_structure": "a calculated one from the Alexandria database"}, "values": {"filled_shells": {"Zr 4d": {"electrons_per_atom": 3.1, "centre_eV": -1.56, "lower_mark_eV": -3.2, "upper_mark_eV": -0.2}, "Nb 4d": {"electrons_per_atom": 4.2, "centre_eV": -1.61, "lower_mark_eV": -3.2, "upper_mark_eV": -0.3}}, "states_at_the_fermi_level_per_eV_per_atom": 1.56, "mean_states_per_eV_per_atom_in_ranges_from_the_fermi_level": {"−1.5 to 0 eV": 1.53, "−0.3 to 0 eV": 1.74, "0 to 0.3 eV": 1.32, "0 to 1.5 eV": 0.72}, "shares_at_the_fermi_level_percent": {"Nb 4d": 73, "Zr 4d": 12, "the rest": 15}, "states_at_the_fermi_level_per_eV_per_atom_of_its_element": {"Zr 4d": 1.52, "Nb 4d": 1.31}}, "ground_state": {"method": "r²SCAN", "program": "our DFT code", "energy_above_hull_meV_per_atom": 46, "magnetic_order": "none"}, "notes_on_the_results": {"notes": ["Within 1.5 eV of the Fermi level the density of states, per eV and atom and averaged over about 0.1 eV, is highest (1.97) at the lower end of that range. Within 1.5 eV of the Fermi level it is lowest (0.38) at +1.10 eV."]}, "run_times": {"this_property": ["Our DFT code, r²SCAN single point with density of states (16 atoms, 6×6×6 k-mesh, 10×10×10 k-mesh for the density of states): 35 s on 16 vCPUs (AMD EPYC)."]}}